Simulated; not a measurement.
{"formula": "AsSe2", "space_group": "C2/m", "property": "effective masses", "method": {"name": "r²SCAN+rVV10 without spin–orbit coupling or phonons, as the bare bands' conductivity masses, averaged over each edge's carriers at 300 K", "program": "The DFT code and BoltzTraP2 26.3.1", "known_error": "In our tests against HSE06 with spin–orbit coupling, r²SCAN's mean masses were 8% off for the electrons of 12 semiconductors and 13% off for the holes of nine, which were mostly too light."}, "notes": ["The layers lie in the ab plane.", "A carrier's mass is the harmonic mean over directions.", "The distance to the next band is the least at one k-point, among the states within 0.1 eV of the edge.", "Coordinates of k are in the reciprocal axes of the conventional cell."], "caution": "The crystal's structure or ground state is in some doubt; see the notes after the results.", "structure": {"cell": {"a": 14.973, "b": 3.851, "c": 5.711, "beta": 111.29}, "sites": [["As", "4i", 0.1567, 0, 0.0564], ["Se", "4i", 0.2096, 0, 0.7109], ["Se", "4i", 0.4726, 0, 0.1706]], "relaxed_in": "r²SCAN+rVV10", "starting_structure": "a calculated one from the Alexandria database"}, "values": {"electron_mass_mₑ": 0.27, "electron_masses_by_direction_mₑ": {"along b": 0.17, "at 7° from a": 0.25, "at 7° from the normal to the ab plane": 0.8}, "electron_mass_within_layers_mₑ": 0.2, "electron_density_of_states_mass_mₑ": 0.49, "effective_density_of_conduction_states_at_300_K_per_cm3": 8.7e+18, "conduction_bottom_at": "near k = (0.67, 0, 0.33)", "distance_to_the_next_conduction_band_eV": 0.75, "hole_mass_mₑ": 0.45, "hole_masses_by_direction_mₑ": {"along b": 0.22, "at 10° from the normal to the bc plane": 0.56, "at 10° from c": 2.7}, "hole_mass_within_layers_mₑ": 0.32, "hole_density_of_states_mass_mₑ": 1.9, "effective_density_of_valence_states_at_300_K_per_cm3": 6.7e+19, "valence_top_at": "near k = (1.1, 0.18, −0.35)", "distance_to_the_next_valence_band_eV": 0.3}, "ground_state": {"method": "r²SCAN+rVV10", "program": "dft", "energy_above_hull_meV_per_atom": 41, "magnetic_order": "none"}, "notes_on_the_results": {"notes": ["The remaining notes are on the crystal's structure and ground state.", "Another structure of this formula, one from Alexandria in space group C2, lies 26 meV per atom below the crystal.", "At its size, the gap in r²SCAN+rVV10 is typically 20 to 40% too narrow, by our tests, and can be under half the real one."]}, "run_times": {"this_property": ["r²SCAN+rVV10 single point with band energies, 5 runs (6 atoms, 196 k-points): from 7 s (bands at 320 k-points) to 9 s (bands at 291 k-points) on 16 vCPUs (AMD EPYC), summing to 40 s.", "r²SCAN+rVV10 single point with band energies (6 atoms, 196 k-points, bands at 2 k-points): 8 s on 4 vCPUs (AMD EPYC).", "BoltzTraP2, band interpolation and Boltzmann transport (6 atoms, 3 bands, 627 irreducible k-points): 8 s on 4 vCPUs (AMD EPYC).", "Together these used 12 vCPU-minutes."]}}